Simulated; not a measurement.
{"formula": "Pd5Pt6Cu", "space_group": "Immm", "property": "electric field gradients and quadrupole couplings", "method": {"name": "r²SCAN", "program": "dft", "known_error": "In our tests on 74 crystals, 83 quadrupole couplings of various elements lay typically 10% from the measured ones, and within 25% four times in five, though small ones can be far off."}, "notes": ["Spin–orbit coupling is left out, which can move the gradients at and beside Pt. In our tests it moved some heavy elements' by next to nothing, and Bi's in Bi₂Se₃ by over half."], "caution": "Some of these results are doubtful; see the notes after them.", "values": {"sites": null}, "structure": {"cell": {"a": 3.889, "b": 7.85, "c": 11.647}, "sites": [["Pd", "2a", 0, 0, 0], ["Pd", "4i", 0, 0, 0.3379], ["Pd", "4j", 0.5, 0, 0.166], ["Pt", "4h", 0, 0.2459, 0.5], ["Pt", "8l", 0, 0.2522, 0.1653], ["Cu", "2d", 0.5, 0, 0.5]], "relaxed_in": "r²SCAN", "starting_structure": "a calculated one from the Alexandria database"}, "ground_state": {"method": "r²SCAN", "program": "dft", "energy_above_hull_meV_per_atom": 13, "magnetic_order": "none"}, "notes_on_the_results": {"notes": ["The gradients are for atoms at rest. Vzz is the tensor's principal value of largest size, in 10²¹ V/m², and η its asymmetry. A site's number counts its element's sites in the structure's order. None is given as a value, since a gradient at Pt didn't settle.", "At Pt1, Vzz = +2.15 along c and η = 0.80. A coarser mesh of k-points changes it by 18%.", "The gradient at Pt2 didn't settle, since its Vzz of about +1.22 changes by 0.40 on a coarser mesh of k-points.", "By Löwdin's projections, Pt1's d orbitals hold 8.98 electrons, and dxy + dx²−y² − (dxz + dyz)/2 − dz² is +0.11, with z along the axis of Vzz. These counts move charge from anions to cations, so they compare only between sites with like neighbours, and to about 0.03 electron. A positive imbalance makes Vzz more positive, but uneven p orbitals, which aren't counted, often outweigh it.", "Vzz at other sites: Pd1 −2.30, Pd2 +2.06, Pd3 +2.61, Cu −0.60.", "At another element's site that isn't called unsure, a coarser mesh of k-points may change the gradient by up to a quarter, or by 0.04 × 10²¹ V/m² where it is small."]}, "run_times": {"this_property": ["r²SCAN single point with electric field gradients, 2 runs (12 atoms, 800 eV cutoff): 50 s (540 k-points) and 70 s (1,080 k-points) on 16 vCPUs (Intel Xeon).", "r²SCAN single point (12 atoms, 540 k-points): 25 s on 16 vCPUs (Intel Xeon).", "Together these used 39 vCPU-minutes."]}}